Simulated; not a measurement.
{"material": "amorphous Ta₂O₅", "defect": "F in place of O", "method": "These results are calculated by density functional theory, in the hybrid HSE06 unless a key names another functional. The film is modelled by 6 periodic cells, with no surface, which were chosen from 8 for a low energy and a wide gap. First the learned potential PET-MAD-S 1.6 quenched them from the melt at about 70 K/ps, with springs to keep hot anions from pairing. r²SCAN then aged each by keeping whichever of over 100 local disturbances lowered it, and r²SCAN+rVV10 relaxed it to zero stress. Plain r²SCAN then relaxed its atoms once more. Each site is a random O atom of a cell. The film only relaxes about the defect, and isn't melted or annealed with it, so an impurity that was there during growth may be bonded otherwise. Our plane-wave PAW DFT code relaxed each charge at fixed volume and spin, first in r²SCAN (500 eV) from distorted starts and from the neighbouring charges' structures, and then in HSE06 (450 eV) from the best of those, at Γ. Spin–orbit coupling and zero-point motion are left out. Charged cells have Kumagai and Oba's correction, and vertical levels that of Gake et al., both in our own code, with the film's dielectric constants from perturbation theory in r²SCAN, at Γ in one to three of its cells.", "known_error": "In our tests, mostly on vacancies, H and main-group guests in oxides and nitrides, a site's thermodynamic level in HSE06 moved by 0.05 eV in VASP at the same structures (root mean square), by 0.2 in a cell four times as large, and by 0.2 with 60% more starts, which moved a mean of six sites by 0.1. Most hardly moved, and a few by 1 eV or more. Those starts moved HSE06's vertical levels by 0.4 eV, and formation energies in both HSE06 and r²SCAN by 0.2, apart from two sites in Si₃N₄. Where we compared them, HSE06's gaps of such cells lay from about 1.5 eV under measured ones (SiO₂ and AlN) to about 1 over (Nb₂O₅), so whether a level near an edge is in a real film's gap isn't settled.", "check_against_measurements": "In HSE06, eleven vertical levels in amorphous oxides were 0.9 eV from measured absorption, photoemission and detrapping energies (root mean square), which misses our bar of 0.6, though an absorption also has the attraction that these leave out. The error in a change was 1.2 eV, against 2.1 for predicting none. HSE06's thermodynamic levels in two silicate glasses failed against redox potentials in melts: under 80% of pairs were in order, and changes were worse than predicting none. A melt compensates each charge and these cells don't, and the errors follow the defect's charge, by about 1 eV for each unit.", "definitions": "A level is the Fermi level at which two relaxed charges are equal in energy, whatever barrier lies between them. A vertical level keeps the atoms of its first charge, and has no attraction between electron and hole. Each method's edges are its own highest filled and lowest empty levels of the same cell with nothing added. They can be tail states, and they and the film's own traps can lie on the miscoordinated atoms that a fast quench leaves. U is the level at which a charge gains an electron less that at which it loses one. It is given only at sites where every carrier is on or beside the defect, so its mean needn't be the difference of the mean levels. A carrier counts as spread if under about half of it lies in a sphere of 15 atoms' volume. So small a cell can't hold a shallow, hydrogen-like state. A state with no unpaired electron is spin-restricted. Each method has its own state of each charge, which is the lowest that it found, except that one with a spread carrier has to be 0.7 eV lower to count, and one with a carrier trapped elsewhere 0.5 eV. Charges that weren't tried can be lower, as the film itself can trap further carriers. A bond is any contact within 0.45 Å of the covalent radii's sum that no third atom bridges at over 80°. Formation energies have the Fermi level at the method's own valence edge, and exchange atoms with F₂ molecules and O₂ molecules. They leave out what the glass itself gained, where undoing the defect shows a gain. An atom's spin or share is that in its Voronoi cell.", "charges_tried": ["+1", "0", "−1"], "site": "1 of 6", "place_angstrom": [0.87, 3.44, 4.14], "bonds_of_the_O_that_was_there_in_r2scan": "Ta at 1.89, Ta at 1.96 Å", "the_host_cells_atoms_by_number_of_bonds_in_r2scan": {"O": {"2": 53, "3": 22}, "Ta": {"5": 9, "6": 20, "7": 1}}, "structure_before_relaxing_made_from_the_r2scan_host": {"lattice_angstrom": [[11.413, -0.349, -0.217], [-0.349, 11.32, 0.13], [-0.217, 0.13, 11.125]], "positions_angstrom": {"O1": [8.39, 8.03, 9.64], "O2": [5.21, 3.06, 1.51], "O3": [7.69, 10.3, 8.72], "O4": [4.25, 1.83, 8.13], "O5": [6.27, 1.08, 4.28], "O6": [5.85, 6.81, 9.1], "O7": [4.13, 5.44, 6.31], "O8": [10.69, 1.02, 4.06], "O9": [8.63, 0.53, 6.04], "O10": [5.92, 9.08, 10.5], "O11": [3.2, 9.25, 10.87], "O12": [-0.06, 3.34, 7.17], "O13": [9.57, 10.36, 0.02], "O14": [6.86, 10.73, 1.04], "O15": [0.57, 10.47, 2.25], "O16": [1.5, 1.7, 1.94], "O17": [8.65, 8.27, 1.44], "O18": [6.28, 3.87, 9.94], "O19": [6.14, 5.51, 0.68], "O20": [3.11, 7.39, 8.04], "O21": [9.28, 5.94, 2.8], "O22": [1.87, -0.03, 10.65], "O23": [9.98, 3.54, 9.46], "O24": [7.25, 4.32, 3.04], "O25": [9.88, 3.52, 2.8], "O26": [8.43, 2.85, 4.96], "O27": [3.79, 1.83, 3.54], "O28": [4.26, 0.06, 5.82], "O29": [0.79, 9.4, 8.11], "O30": [2.76, 4.32, 2.14], "O31": [4.85, 0.27, 10.2], "O32": [7.99, 2.65, 7.74], "O33": [5.07, 8.6, 1.82], "O34": [8.62, 4.3, 0.26], "O35": [10.56, 4.83, 5.13], "O36": [10.38, 7.06, 7.51], "O37": [-0.1, 9.56, 10.89], "O38": [4.64, -0.11, 1.82], "O39": [7.36, 7.9, 7.12], "O40": [9.51, 7.58, 5.26], "O41": [2.03, 5.76, 4.74], "O42": [10.84, 8.05, 3.03], "O43": [1.51, 5.67, 7.2], "O44": [3.31, 2.27, -0.01], "O45": [3.38, 6.04, 10.67], "O46": [-0.06, 10.22, 5.11], "O47": [5.37, 9.81, 4.08], "O48": [7.79, 2.05, 1.37], "O49": [1.08, 4.5, 9.56], "O50": [0.58, 5.94, 2.25], "O51": [5.66, 3.14, 6.14], "O52": [4.26, 6.37, 3.05], "O53": [8.23, 5.36, 8.29], "O54": [10.3, 0.76, 1.53], "O55": [6.51, 0.71, 7.27], "O56": [1.75, 1.97, 8.68], "O57": [1.31, 8.18, 5.63], "O58": [4.16, 7.89, 5.22], "O59": [0.0, 1.75, 10.65], "O60": [-0.08, 3.71, 1.16], "O61": [7.08, 7.5, 3.71], "O62": [2.76, 10.75, 8.67], "O63": [1.24, 7.51, 9.92], "O64": [10.34, 6.47, 0.13], "O65": [8.16, 1.45, 9.95], "O66": [2.15, 7.98, 2.87], "O67": [8.76, 9.84, 3.85], "O68": [7.89, 5.47, 5.55], "O69": [9.85, 9.88, 6.76], "O70": [5.2, 9.53, 7.87], "O71": [10.32, 0.97, 8.2], "O72": [2.59, 10.44, 4.03], "O73": [3.85, 4.58, 8.75], "O74": [2.52, 3.27, 6.22], "Ta75": [1.1, 9.34, 3.69], "Ta76": [3.37, 2.61, 1.91], "Ta77": [4.61, 0.02, 3.74], "Ta78": [1.64, 9.44, 9.86], "Ta79": [-0.04, 2.52, 2.77], "Ta80": [3.16, 1.22, 9.7], "Ta81": [8.88, 4.51, 4.22], "Ta82": [5.29, 7.96, 3.55], "Ta83": [5.01, 10.03, 0.52], "Ta84": [5.13, 5.49, 10.12], "Ta85": [-0.27, 8.85, 6.7], "Ta86": [9.63, 10.88, 5.09], "Ta87": [9.72, 8.22, -0.1], "Ta88": [4.08, 3.7, 7.03], "Ta89": [6.92, 3.82, 1.33], "Ta90": [2.92, 6.97, 6.23], "Ta91": [0.11, 2.85, 9.08], "Ta92": [0.8, 4.33, 5.88], "Ta93": [10.36, 4.92, 1.32], "Ta94": [4.39, 11.24, 7.65], "Ta95": [8.16, 3.8, 9.28], "Ta96": [2.38, 6.06, 2.94], "Ta97": [8.63, 6.63, 6.84], "Ta98": [8.56, 0.57, 0.56], "Ta99": [8.53, 0.69, 8.09], "Ta100": [6.61, 8.67, 8.83], "Ta101": [0.32, 0.05, 0.55], "Ta102": [9.0, 7.9, 3.32], "Ta103": [2.12, 6.02, 9.21], "Ta104": [7.01, 1.89, 5.72], "F105": [0.87, 3.44, 4.14]}}, "gap_in_hse06_ev": 4.85, "gap_in_r2scan_ev": 3.75, "levels": [{"charges": "+1/0", "above_valence_edge_in_hse06_ev": 4.71, "below_conduction_edge_in_hse06_ev": 0.14, "above_valence_edge_in_r2scan_ev": 3.59, "notes_on_hse06": ["Here the spin changes on the atoms beside the F, and hardly on the F itself."]}, {"charges": "0/−1", "above_valence_edge_in_hse06_ev": 4.24, "below_conduction_edge_in_hse06_ev": 0.62, "above_valence_edge_in_r2scan_ev": 3.75, "notes_on_hse06": ["Here a carrier lies mainly on the film's atoms beyond the defect's first neighbours at charge −1, in a trap that the film has anyway or that the defect made."]}, {"charges": "+1/−1", "above_valence_edge_in_hse06_ev": 4.47, "below_conduction_edge_in_hse06_ev": 0.38, "above_valence_edge_in_r2scan_ev": 3.67, "notes_on_hse06": ["Here a carrier lies mainly on the film's atoms beyond the defect's first neighbours at charge −1, in a trap that the film has anyway or that the defect made."]}], "vertical_levels": [{"from_charge": "0", "to_charge": "+1", "above_valence_edge_in_hse06_ev": 4.01, "below_conduction_edge_in_hse06_ev": 0.85}], "states_in_hse06": [{"charge": "+1", "unpaired_electrons": 0, "lowest_of_the_charges_tried_at_fermi_levels": "below 4.47 eV", "formation_energy_in_hse06_ev": -3.88, "formation_energy_in_r2scan_ev": -3.09, "correction_included_in_hse06_ev": 0.06, "bonds_of_the_added_F": "Ta at 2.06, Ta at 2.09 Å", "unpaired_electrons_tried_in_either_method": [0], "starts": {"HSE06": 1, "r²SCAN": 7}, "largest_force_ev_per_angstrom": 0.035, "relaxed_positions_of_atoms_that_moved_over_0.15_angstrom": {"O16": [1.54, 1.87, 2.15], "Ta79": [-0.14, 2.45, 2.66], "Ta92": [0.77, 4.38, 6.02], "Ta101": [0.28, -0.09, 0.47]}}, {"charge": "0", "unpaired_electrons": 1, "carriers": "on or beside the defect", "formation_energy_in_hse06_ev": 0.83, "formation_energy_in_r2scan_ev": 0.5, "bonds_of_the_added_F": "Ta at 2.06, Ta at 2.08 Å", "atoms_with_most_spin": [{"atom": "Ta92", "spin": 0.46, "from_the_added_atom_angstrom": 2.1, "bonds": "O at 1.85, O at 1.94, O at 1.98, O at 2.05, F at 2.06, O at 2.21 Å"}], "other_minima": [{"uncorrected_energy_over_this_in_hse06_ev": -0.31, "unpaired_electrons": 1, "carriers": "some trapped elsewhere in the film"}, {"uncorrected_energy_over_this_in_hse06_ev": -0.19, "unpaired_electrons": 1, "carriers": "some trapped elsewhere in the film"}], "unpaired_electrons_tried_in_either_method": [1], "starts": {"HSE06": 3, "r²SCAN": 9}, "largest_force_ev_per_angstrom": 0.028, "relaxed_positions_of_atoms_that_moved_over_0.15_angstrom": {"O12": [-0.09, 3.44, 7.33], "O16": [1.53, 1.86, 2.16], "O44": [3.24, 2.13, 0.07], "Ta79": [-0.15, 2.45, 2.66], "Ta101": [0.28, -0.09, 0.45]}}, {"charge": "−1", "unpaired_electrons": 0, "carriers": "some trapped elsewhere in the film", "lowest_of_the_charges_tried_at_fermi_levels": "above 4.47 eV", "formation_energy_in_hse06_ev": 5.06, "formation_energy_in_r2scan_ev": 4.25, "correction_included_in_hse06_ev": 0.12, "bonds_of_the_added_F": "Ta at 2.07, Ta at 2.08 Å", "trapped_pairs": [{"what": "a pair of electrons", "mainly_on": [{"atom": "Ta102", "share": 0.3, "from_the_added_atom_angstrom": 5.7, "bonds": "O at 1.90, O at 2.00, O at 2.03, O at 2.06, O at 2.08, O at 2.19 Å"}, {"atom": "Ta81", "share": 0.26, "from_the_added_atom_angstrom": 3.8, "bonds": "O at 1.95, O at 1.98, O at 1.99, O at 2.01, O at 2.03, O at 2.09 Å"}]}], "other_minima": [{"uncorrected_energy_over_this_in_hse06_ev": 0.15, "unpaired_electrons": 2}], "unpaired_electrons_tried_in_either_method": [0, 2], "starts": {"HSE06": 2, "r²SCAN": 14}, "largest_force_ev_per_angstrom": 0.019, "relaxed_positions_of_atoms_that_moved_over_0.15_angstrom": {"O16": [1.54, 1.8, 2.12], "O17": [8.78, 8.1, 1.43], "O21": [9.45, 5.87, 2.5], "O24": [7.34, 4.4, 2.95], "O25": [10.04, 3.57, 2.77], "O26": [8.31, 3.09, 4.95], "O30": [2.86, 4.32, 2.25], "O35": [10.69, 4.84, 5.04], "O36": [10.4, 7.14, 7.65], "O40": [9.59, 7.62, 5.42], "O42": [10.9, 7.99, 3.19], "O50": [0.72, 5.87, 2.01], "O60": [-0.09, 3.56, 1.04], "O64": [10.39, 6.37, -0.07], "O68": [8.05, 5.54, 5.67], "Ta79": [-0.15, 2.43, 2.67], "Ta81": [8.98, 4.78, 4.1], "Ta93": [10.47, 4.86, 1.13], "Ta101": [0.28, -0.1, 0.49], "Ta102": [9.04, 7.64, 3.41]}}]}